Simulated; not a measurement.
{"formula": "Sc2SnS4", "space_group": "Cmcm", "property": "phonon spectrum", "method": {"name": "harmonic phonons by finite displacements in r²SCAN", "program": "Our DFT code for the forces and phonopy 4.13 for the interpolation, with our own scripts for the force constants and sums", "known_error": "In our tests of r²SCAN, 11 of 136 crystals with a measured structure had an imaginary mode, and in 7 crystals whose lowest mode was at 20i to 73i cm⁻¹, VASP's lay within 9 cm⁻¹ of it."}, "notes": ["The force constants are from frozen waves at 6 distinct wavevectors, on a superlattice that is at least 7 Å across.", "The LO–TO splitting is from Born charges and ε∞ found by perturbation theory in our DFT code with r²SCAN.", "The optical frequencies at Γ are without the shift of the longitudinal modes.", "The zone's boundary is listed only where a wave doubles the cell.", "The dispersion's lines are in the reciprocal axes of the conventional cell, and run from Γ up to the wave that doubles the primitive cell. A point with * is interpolated, which is least sure for the lowest branches, and can make a real mode imaginary. At ζ = 0 the longitudinal modes have their shift for that direction. On a superlattice under 10 Å across, a low mode with * can be off by half or more, as one was in our test of HfVGe.", "A negative frequency is an imaginary one.", "Wavevectors q are in the reciprocal axes of the conventional cell. After ≡ comes the shortest equivalent one.", "The values leave out spin–orbit coupling."], "caution": "Some of these results are doubtful; see the notes after them.", "structure": {"cell": {"a": 3.758, "b": 12.43, "c": 12.878}, "sites": [["Sc", "8f", 0, 0.361, 0.0625], ["Sn", "4c", 0, 0.0921, 0.25], ["S", "4a", 0, 0, 0], ["S", "4c", 0, 0.4396, 0.25], ["S", "8f", 0, 0.2665, 0.6121]], "relaxed_in": "r²SCAN", "starting_structure": "a calculated one from the Alexandria database"}, "values": {"has_imaginary_modes": true, "most_imaginary_frequency_cm-1": -68, "most_imaginary_at": "Γ", "highest_frequency_cm-1": 366, "optical_frequencies_at_gamma_cm-1": [-68, 34, 42, 60, 65, 65, 70, 76, 109, 129, 134, 145, 145, 169, 170, 191, 195, 203, 206, 208, 227, 240, 240, 241, 241, 250, 252, 253, 254, 257, 259, 274, 289, 293, 308, 314, 322, 324, 357], "highest_longitudinal_frequency_at_gamma_cm-1": 366, "frequencies_at_zone_boundary_cm-1": {"q = (1, 0, 0) ≡ (0, 1, 0)": [-65, 30, 32, 37, 51, 52, 75, 89, 90, 95, 98, 116, 118, 126, 148, 159, 162, 169, 190, 194, 194, 205, 207, 225, 232, 238, 240, 241, 245, 248, 250, 251, 258, 259, 283, 289, 314, 328, 329, 341, 343, 359], "q = (1/2, 1/2, 0)": [-59, 23, 45, 50, 97, 102, 107, 113, 118, 122, 133, 139, 142, 149, 166, 177, 187, 188, 205, 208, 211, 219, 222, 228, 228, 238, 240, 242, 244, 252, 263, 263, 264, 266, 295, 296, 297, 298, 308, 315, 316, 318], "q = (1, 0, 1/2) ≡ (0, 1, 1/2)": [-48, -48, 31, 31, 53, 53, 82, 82, 96, 96, 117, 117, 122, 122, 148, 148, 163, 163, 194, 194, 206, 206, 207, 207, 236, 236, 239, 239, 242, 242, 249, 249, 263, 263, 303, 303, 306, 306, 331, 331, 357, 357], "q = (1/2, 1/2, 1/2)": [-40, -40, 48, 48, 99, 99, 111, 111, 123, 123, 136, 136, 142, 142, 175, 175, 186, 186, 204, 204, 215, 215, 221, 221, 233, 233, 246, 246, 247, 247, 263, 263, 265, 265, 294, 294, 304, 304, 308, 308, 316, 316], "q = (0, 0, 1/2)": [-20, -20, 29, 29, 45, 45, 52, 52, 64, 64, 97, 97, 132, 132, 151, 151, 169, 169, 193, 193, 204, 204, 217, 217, 236, 236, 241, 241, 252, 252, 255, 255, 260, 260, 281, 281, 316, 316, 320, 320, 361, 361]}, "dispersion_cm-1": {"(ζ, 0, 0)": {"ζ = 0": [-68, 0, 0, 0, 34, 58, 60, 65, 65, 70, 76, 109, 129, 134, 145, 145, 169, 170, 195, 203, 203, 208, 226, 227, 239, 240, 241, 250, 252, 253, 254, 257, 259, 274, 289, 293, 308, 314, 322, 324, 354, 357], "ζ = 1/2*": [-59, 23, 45, 49, 97, 106, 107, 116, 117, 121, 135, 138, 142, 149, 160, 172, 184, 191, 205, 207, 212, 225, 225, 231, 232, 233, 238, 248, 250, 255, 256, 262, 264, 264, 278, 292, 298, 301, 315, 315, 316, 321], "ζ = 1": [-65, 30, 32, 37, 51, 52, 75, 89, 90, 95, 98, 116, 118, 126, 148, 159, 162, 169, 190, 194, 194, 205, 207, 225, 232, 238, 240, 241, 245, 248, 250, 251, 258, 259, 283, 289, 314, 328, 329, 341, 343, 359]}, "(0, ζ, 0)": {"ζ = 0": [-68, 0, 0, 0, 34, 42, 60, 65, 65, 76, 84, 113, 129, 134, 145, 145, 169, 171, 191, 195, 203, 206, 208, 239, 240, 241, 241, 250, 252, 253, 254, 254, 257, 274, 289, 293, 304, 314, 322, 324, 354, 361], "ζ = 1/2*": [-63, 26, 34, 35, 38, 53, 64, 65, 79, 94, 98, 102, 123, 126, 129, 157, 165, 189, 192, 195, 201, 204, 206, 231, 235, 236, 239, 241, 250, 251, 251, 256, 259, 266, 284, 293, 304, 321, 333, 333, 348, 360], "ζ = 1": [-65, 30, 32, 37, 51, 52, 75, 89, 90, 95, 98, 116, 118, 126, 148, 159, 162, 169, 190, 194, 194, 205, 207, 225, 232, 238, 240, 241, 245, 248, 250, 251, 258, 259, 283, 289, 314, 328, 329, 341, 343, 359]}, "(0, 0, ζ)": {"ζ = 0": [-46, 0, 0, 0, 34, 42, 60, 65, 65, 70, 96, 109, 129, 134, 145, 149, 169, 170, 191, 195, 203, 206, 208, 227, 240, 240, 241, 241, 250, 252, 253, 254, 257, 259, 274, 293, 308, 314, 322, 324, 357, 366], "ζ = 1/4*": [-40, 14, 18, 33, 33, 44, 50, 56, 61, 77, 97, 102, 130, 134, 148, 150, 169, 170, 192, 194, 203, 205, 210, 228, 230, 241, 241, 244, 249, 252, 253, 257, 258, 259, 275, 289, 312, 315, 321, 323, 358, 365], "ζ = 1/2": [-20, -20, 29, 29, 45, 45, 52, 52, 64, 64, 97, 97, 132, 132, 151, 151, 169, 169, 193, 193, 204, 204, 217, 217, 236, 236, 241, 241, 252, 252, 255, 255, 260, 260, 281, 281, 316, 316, 320, 320, 361, 361]}}, "density_of_states": {"bin_width_cm-1": 20, "percent_of_modes": [1, 2, 5, 2, 5, 6, 7, 5, 4, 4, 9, 10, 10, 8, 6, 7, 4, 2, 0], "percent_imaginary": 3.8}, "mean_frequency_cm-1": null, "zero_point_energy_meV_per_atom": null, "vibrational_entropy_J_per_K_mol_atoms": null, "isochoric_heat_capacity_J_per_K_mol_atoms": null}, "ground_state": {"method": "r²SCAN", "program": "our DFT code", "energy_above_hull_meV_per_atom": 39, "magnetic_order": "none"}, "notes_on_the_results": {"notes": ["There are imaginary modes at 6 of the 6 wavevectors that were calculated. The lowest calculated mode is 68i cm⁻¹ at Γ. It has 49% of its kinetic energy on S, 41% on Sn and 10% on Sc. S moves furthest. So the crystal would distort at 0 K, unless zero-point motion prevents it. Heat can make such a structure stable, which harmonic phonons can't show.", "The sums over the modes don't count as values, since they need every mode to be real. With every imaginary mode, which is 3.8% of all, taken as a real one of the same size, the sums over the zone give a mean frequency of 195 cm⁻¹, a zero-point energy of 36.2 meV per atom, and at 298 K an entropy of 31.6 and a heat capacity of 22.9 J/(K·mol of atoms).", "The remaining notes are on the crystal's structure and ground state.", "At its size, the gap in r²SCAN is typically 20 to 40% too narrow, by our tests, and can be under half the real one."]}, "run_times": {"this_property": ["Our DFT code, r²SCAN single point (14 atoms, 192 k-points): 28 s on 4 vCPUs (AMD EPYC).", "Our DFT code, r²SCAN single point, 62 runs: from 16 s (14 atoms, 192 k-points) to 55 s (28 atoms, 96 k-points) on 16 vCPUs (AMD EPYC), summing to 38 min.", "Our DFT code, r²SCAN DFPT permittivity and Born charges with their ground state (14 atoms, 80 k-points, further k-points of its own for the field's response): 33 s on 16 vCPUs (AMD EPYC).", "phonopy, phonon spectrum and thermal properties from given force constants (14 atoms): 4 s on 4 vCPUs (AMD EPYC).", "phonopy, phonon density of states from given force constants (14 atoms): 2 s on 4 vCPUs (AMD EPYC).", "phonopy, phonon dispersion from given force constants (14 atoms): 2 s on 4 vCPUs (AMD EPYC).", "Together these used 10 vCPU-hours."]}}